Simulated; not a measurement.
{"formula": "Pd8GeBi2", "space_group": "Immm", "property": "orbital make-up of the electronic states", "method": {"name": "r²SCAN, with Löwdin's projections of the states", "program": "our DFT code", "known_error": "In our tests on 61 crystals, our DFT code and VASP agreed within 0.05 eV on a centre and 1 point on a share nine times in ten, but another choice of orbitals often changes a share by 10 to 60% of itself, and typically moves a centre by 0.1 eV, or by 0.3 for an early metal's d and 0.7 for a metal's p."}, "notes": ["Our DFT code projects the states on free atoms' orbitals, made orthogonal by Löwdin's method, and our own script averages over energy, so counts and shares are approximate.", "A shell's centre is the mean energy of the middle 80% of its filled states, over all its element's atoms, and its marks are the means around their 10% and 90% points. Its count includes its share of the bonds, so a formally empty shell has one too.", "Energies are from the Fermi level, and states are counted down to −12 eV, or −17 for Ge 4s, Ge 4p, Bi 6s and Bi 6p. A shell may have gaps between its marks, so its centre is a mean and needn't be a level. Weight in a distant band can pull a mark far out, and the centre too.", "Densities of states are of both spins, and are converged to about 5%, except beside narrow peaks and in dips. Those at the Fermi level are averaged over about 0.1 eV, so beside a steep edge they take in its tail.", "The rest of the states lies in shells that aren't named, such as most elements' outer s, or in no orbital, as between the atoms. Most metals' empty p shells aren't projected on, so their neighbours' counts and shares take in part of that weight.", "These states are calculated without spin–orbit coupling, which would split Bi 6p."], "values": {"filled_shells": {"Pd 4d": {"electrons_per_atom": 9.4, "centre_eV": -2.82, "lower_mark_eV": -4.8, "upper_mark_eV": -1.2}, "Ge 4s": {"electrons_per_atom": 1.4, "centre_eV": -9.74, "lower_mark_eV": -10.2, "upper_mark_eV": -4.3}, "Ge 4p": {"electrons_per_atom": 2.7, "centre_eV": -4.18, "lower_mark_eV": -5.9, "upper_mark_eV": -0.9}, "Bi 6s": {"electrons_per_atom": 1.7, "centre_eV": -11.56, "lower_mark_eV": -12.4, "upper_mark_eV": -4.5}, "Bi 6p": {"electrons_per_atom": 3.1, "centre_eV": -4.12, "lower_mark_eV": -6.0, "upper_mark_eV": -0.7}}, "states_at_the_fermi_level_per_eV_per_atom": 0.4, "mean_states_per_eV_per_atom_in_ranges_from_the_fermi_level": {"−1.5 to 0 eV": 0.83, "−0.3 to 0 eV": 0.46, "0 to 0.3 eV": 0.39, "0 to 1.5 eV": 0.36}, "shares_at_the_fermi_level_percent": {"Pd 4d": 52, "Bi 6p": 23, "Ge 4p": 7, "Bi 6s": 3, "Ge 4s": 2, "the rest": 13}, "states_at_the_fermi_level_per_eV_per_atom_of_its_element": {"Pd 4d": 0.29, "Ge 4s": 0.068, "Ge 4p": 0.3, "Bi 6s": 0.073, "Bi 6p": 0.52}}, "structure": {"cell": {"a": 4.564, "b": 5.993, "c": 13.796}, "sites": [["Pd", "4g", 0, 0.2338, 0], ["Pd", "4i", 0, 0, 0.1856], ["Pd", "8l", 0, 0.2435, 0.3663], ["Ge", "2b", 0, 0.5, 0.5], ["Bi", "4j", 0.5, 0, 0.3229]], "relaxed_in": "r²SCAN", "starting_structure": "a calculated one from the Alexandria database"}, "ground_state": {"method": "r²SCAN", "program": "our DFT code", "energy_above_hull_meV_per_atom": 50, "magnetic_order": "none"}, "notes_on_the_results": {"notes": ["Within 1.5 eV of the Fermi level the density of states, per eV and atom and averaged over about 0.1 eV, is highest (1.51) at −1.20 eV. Within 1.5 eV of the Fermi level it is lowest (0.28) at the upper end of that range."]}, "run_times": {"this_property": ["Our DFT code, r²SCAN single point with density of states (11 atoms, 8×8×8 k-mesh, 15×15×15 k-mesh for the density of states): 75 s on 16 vCPUs (Intel Xeon)."]}}